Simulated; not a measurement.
{"film": "amorphous Ga–Zn oxide (Ga:Zn = 1:1)", "defect": "one H in an oxygen vacancy", "method": "Plane-wave PAW DFT in VASP 6.6.1, with the potentials In_d, Ga_d_GW, Zn, O and H, at 450 eV, in a periodic amorphous cell of about 72 metal atoms, made self-consistent at the one k-point (¼, ¼, ¼). Each run begins with a rough one in PBEsol, which in a charged cell gives a BRMIX warning, as it starts from neutral atoms. Every run is a single point at a structure that r²SCAN relaxed in our DFT code, in a cell that a learned potential had quenched. A defect's structure is a minimum from a search about one site. It needn't be the lowest there, nor its charge the stable one. The cell has one defect for about 100 O, and a uniform background cancels any charge. Its O are matched to the perfect film's by the least movement, which also names any vacant site, and a distance from the defect is from the nearest of that site and its H. r²SCAN and LAK are meta-GGAs, and HSE06 is a screened hybrid. A shift is a core electron's binding energy, as XPS sees it, less its element's mean in the perfect cell. An initial-state shift has no hole, and is that of the depth of r²SCAN's 1s level, for the metals too. A shift with the hole comes from the cost in total energy of taking an electron from one atom's O 1s, In 3d, Ga 2p or Zn 2p shell and out of the cell, while the valence electrons relax, without spin, and the atoms and the other core electrons are held. That cost less the 1s level's depth is set against its mean over eight O, or two atoms of that metal, drawn at random from the perfect cell, and the difference is added to the initial-state shift. A defect's cell is aligned with the perfect one on the levels of the half of the atoms that lie furthest from the defect. The atoms described are any hydroxyl's O, the nearest metal to any H on metal and, where electrons are trapped, the nearby metal or pair of metals whose spheres gain most s electrons in r²SCAN. Beside an H, those must also match the metals that hold the electrons in our DFT code. If that leaves no O or no metal, the most changed one is added, which is that within 4 Å whose 1s level the defect moves most, up or down. In, Ga and Zn count as bonded to O within 2.65, 2.35 and 2.5 Å, and to H within 2.45, 2.2 and 2.25, and H to O within 1.3.", "film's_making": "The film is modelled by 8 cubic, periodic and stoichiometric cells of 162 atoms, with no surface and no hydrogen of their own. A learned potential cooled each from a melt, at 10 K/ps from 1,900 to 700 K, at no pressure. r²SCAN relaxed the cells to zero pressure, though a cube keeps a shear stress of about 1 GPa, and aged them: it put a vacancy (neutral, and +2) or a proton at each O, or a hydride beside each metal atom, relaxed, undid that and relaxed again, and kept any form that was over 0.04 eV lower with no O–O or metal–metal bond. A wider search can still find lower ones. A sputtered or ALD film isn't made so, and its structure may differ.", "known_errors": "An initial-state shift can have the wrong sign beside a defect: in our first 450 or so defects, r²SCAN's hole added 0.4 to 1.0 eV at a hydroxyl, and took 0.3 to 1.0 eV from a metal with trapped electrons, 0.2 ± 0.1 from a hydride's metal and 0.1 ± 0.2 from an O beside a vacancy. Beside a charged defect that was alone, with no free carriers, the shifts would be roughly 0.2 eV higher for each positive charge and lower for each negative one, which can be 100% of them, and that isn't added. The few drawn atoms leave the zero of the shifts with a hole unsure by about 0.04 eV, or 8% of a shift of 0.5 eV. In five defects' cells, a cutoff of 600 eV or four k-points moved r²SCAN's shifts by at most 0.01 eV, or 2% of their mean size. Between gases, such shifts were within about 5% of those of PySCF with all electrons, though each metal had only two or three gases. No larger cell was tried, and no second code has repeated a film.", "lab_check": "Against hydroxyls' measured O 1s shifts in eight crystalline hydroxides and oxyhydroxides, r²SCAN's were 14% (0.16 eV) off on average, mostly too small, which passes our bar of 25%. LAK's and HSE06's were 12% off. In amorphous InGaZnO₄, ZnGa₂O₄ and ZnAl₂O₄, seven separations of O 1s from a metal's line, less the same in that metal's own oxide, were 92% (0.23 eV) off in r²SCAN, which misses that bar, though the sources themselves scatter by 0.1 to 0.3 eV. The shifts of metal–metal bonds in GaSe and InSe had the right sign and were 33% too small, but are too few for a test. No shift at a vacancy or a hydride was checked.", "series": "XPS shifts: single H atoms in oxygen vacancies in amorphous Ga–Zn oxide (Ga:Zn = 1:1)", "cell": {"name": "cell 5, site 79", "atoms_with_no_defect": "Ga36 Zn36 O90", "side_Å": 12.7, "film's_density_g/cm³": 5.17}, "charge": "+1", "hydrogen_is": "H on metal", "metals_about_the_vacant_site_in_the_perfect_film": "Ga3", "atoms_within_4_Å_of_the_defect_or_described_below,_by_their_numbers_in_this_cell,_xyz_in_Å": "the vacant site: 0.35 0.27 -0.15; H 161: 0.00 0.00 0.00; Ga 32: -1.51 0.35 0.01; Ga 10: 1.52 2.32 0.11; O 93: 1.27 1.33 1.98; O 125: 1.06 2.37 -1.67; Ga 15: 1.58 -1.24 -2.19; O 81: 0.59 -2.46 -1.28; O 140: -1.95 1.43 -1.48; Zn 61: -0.38 1.51 -2.65; O 144: -2.17 1.21 1.50; O 85: -2.87 -0.86 -0.55; O 159: 2.98 -0.18 -1.64; O 124: 0.46 -0.23 -3.29; O 83: -2.07 -1.64 1.85; Zn 64: 0.73 -0.25 3.14; O 115: 0.36 3.53 0.85; O 129: 3.31 2.29 0.40; Zn 41: 4.05 -0.65 0.06; Ga 33: 0.36 2.92 2.60; Zn 44: 3.25 1.54 2.23; Zn 57: 1.90 -3.46 -0.26; O 113: 3.27 -2.33 0.53; Ga 22: -3.17 -2.35 0.56", "atoms": [{"line": "O 1s of atom 93", "is": "the most changed O within 4 Å", "neighbours_(and_how_many_O_each_metal_has)": "Ga at 1.93 Å (4 O), Zn at 2.00 Å (4 O), Zn at 2.04 Å (4 O), Ga at 2.14 Å (4 O)", "from_the_defect_Å": 2.56, "in_the_perfect_film": "Ga at 1.88 Å (4 O), Zn at 1.94 Å (4 O), Zn at 1.95 Å (4 O), Ga at 2.32 Å (5 O)", "moved_from_there_Å": 0.29, "initial-state_shift_in_r²SCAN_eV": 0.65, "of_which_the_change_from_the_perfect_film_eV": 0.49, "shift_with_the_hole_eV": {"r²SCAN": 0.36, "LAK": 0.36, "HSE06": 0.38}}, {"line": "Ga 2p of atom 32", "is": "the nearest metal to an H on metal", "neighbours": "O at 1.84, 1.89 and 1.90 Å; H at 1.55 Å; nearest metal Ga at 2.90 Å", "from_the_defect_Å": 1.55, "in_the_perfect_film": "O at 1.82, 1.85, 1.88 and 1.90 Å; nearest metal Ga at 2.93 Å", "moved_from_there_Å": 0.09, "initial-state_shift_in_r²SCAN_eV": -0.05, "of_which_the_change_from_the_perfect_film_eV": -0.28, "shift_with_the_hole_eV": {"r²SCAN": -0.18, "LAK": -0.18, "HSE06": -0.22}}], "other_atoms_within_4_Å": {"columns": "the atom (and its neighbours), its distance from the defect in Å, its initial-state shift in r²SCAN, and the change in that from the perfect film, in eV", "rows": ["Ga 10 (4 O, was 5 O) 2.37 0.51 0.36", "O 125 (Ga2Zn) 2.69 0.28 0.42", "Ga 15 (4 O) 2.82 0.12 -0.07", "O 81 (GaZn2) 2.83 -0.04 -0.18", "O 140 (Ga2Zn2, was GaZn2) 2.84 -0.19 0.12", "Zn 61 (4 O) 2.88 -0.13 -0.02", "O 144 (Ga2Zn) 2.90 -0.15 -0.24", "O 85 (Ga3) 3.05 0.03 -0.35", "O 159 (Ga2Zn) 3.05 0.43 0.23", "O 124 (GaZn3) 3.18 0.16 -0.30", "O 83 (Ga2Zn) 3.23 -0.59 -0.06", "Zn 64 (4 O) 3.24 0.25 0.23", "O 115 (Ga2Zn) 3.41 -0.05 0.03", "O 129 (GaZn2) 3.62 -0.07 -0.01", "Zn 41 (4 O) 3.81 0.01 0.16", "Ga 33 (4 O) 3.82 0.27 0.11", "Zn 44 (4 O) 3.96 0.14 0.05", "Zn 57 (4 O) 3.96 -0.08 0.02", "O 113 (GaZn2) 3.96 -0.24 0.09", "Ga 22 (4 O) 3.99 -0.23 -0.12"]}, "initial-state_shifts_in_r²SCAN_of_the_cell's_89_O": {"mean_change_from_the_perfect_film_of_the_12_within_4_Å_eV": 0.02, "greatest_eV": {"here": 1.2, "at_the_same_sites_in_the_perfect_film": 1.25}, "number_over_+0.8_eV": {"here": 1, "at_the_same_sites_in_the_perfect_film": 1}}, "rough_addition_to_the_shifts_beside_the_defect_if_it_were_alone,_with_no_background_or_free_carriers,_as_a_point_charge_in_the_film's_calculated_static_permittivity_eV": 0.24, "mean_seconds_for_one_hole_on_16_vCPUs,_with_the_last_two_starting_from_r²SCAN's_orbitals": {"the start in PBEsol": 299, "r²SCAN": 674, "LAK": 565, "HSE06": 3507}, "run_times": ["r²SCAN ground state, with core levels and field gradients, in VASP, 2 runs (162 atoms): 443 to 818 s each on 16 vCPUs (AMD EPYC).", "single points with a core hole in r²SCAN, then LAK, then HSE06, in VASP, 2 runs (162 atoms): 4,346 to 5,748 s each on 16 vCPUs (AMD EPYC).", "LAK ground state, with core levels and field gradients, in VASP (162 atoms): 676 s on 16 vCPUs (AMD EPYC).", "HSE06 ground state, with core levels and field gradients, in VASP (162 atoms): 3,402 s on 16 vCPUs (AMD EPYC)."]}